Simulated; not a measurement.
{"material": "amorphous Al₇₇La₂₃ oxide", "family": "amorphous high-κ oxides", "design": {"base": "Al", "second": "La", "second_percent": 23, "third": null, "third_percent": 0, "fourth": null, "fourth_percent": 0, "nitrogen": 0}, "nominal_atomic_percent": {"Al": 30.8, "La": 9.2, "O": 60.0}, "method": "One cell of this glass, which learned potentials quenched from the melt and DFT then relaxed. One cell's values scatter about the glass's. Springs kept the hot anions from pairing. So fast a quench leaves more disorder than a real glass has, and the composition may really crystallise or unmix. VASP then calculated the cells in r²SCAN+rVV10 at one k-point, without spin. A cell counts as relaxed if no force is over 0.15 eV/Å. A learned potential proposes how the ions follow a strain or a field, and directions in which it slides are pinned. That can leave one cell's modulus a fifth too high. The moduli are Voigt's averages, an upper bound. Neighbours are counted within 1.32 times the cation's usual distance to its three nearest anions, and their means are over the cations. The mean bond length averages each kind of bond's median. The formation energy is from the elements' crystals and molecules, whose runs had their own cutoff and k-meshes, with no correction. The electrons' responses are plain r²SCAN's. The spectrum is of independent electrons on a finer mesh, with the empty bands raised by HSE06's shift. Tauc's line is fitted where α is 30,000 to 200,000 per cm, and no gap is given where it ends well below the cells' lowest transitions. The index is at 633 nm, from ε∞ in a finite field, with that spectrum's dispersion.", "check_against_measurements": {"summary": "Against measurements on dense films and bulk glasses of oxides and oxynitrides, this method's mean error, and its root-mean-square error in a change, were: density 1% low and 5% (45 cases); Young's modulus 18% low and 21% (29 cases); index 1% high and 3% (34 cases); dielectric constant κ 3% low and 37% (76 cases); Tauc gap 13% low and 23% (31 cases, and 1 with no value). Over amorphous materials of all sorts, they were 1% high and 2% for 50 bond lengths, and 1% high and 13% for 53 coordination numbers. No formation energy or thermal conductivity was compared.", "properties": {"density": {"bar": "met", "least_change_taken_as_resolved": "12%"}, "Young's modulus": {"bar": "missed, with an error in a change of 21% (23% among films), against a bar of 11% and 64% for predicting no change", "least_change_taken_as_resolved": "26%"}, "refractive index": {"bar": "missed, with an error in a change of 4.1% among films, against a bar of 3.5% and 19% for predicting no change", "least_change_taken_as_resolved": "7%"}, "dielectric constant κ": {"bar": "missed, with an error in a change of 37% (45% among films), against a bar of 15% and 90% for predicting no change", "least_change_taken_as_resolved": "57%"}, "Tauc gap": {"bar": "missed, with an error in a change of 23%, against a bar of 9% and 39% for predicting no change", "least_change_taken_as_resolved": "26%"}, "mean bond length": {"bar": "missed, with an error in a change of 2.7% among films, against a bar of 2% and 22% for predicting no change", "least_change_taken_as_resolved": "4%"}, "mean coordination number": {"bar": "missed, with an error in a change of 13% (15% among films), against a bar of 10% and 69% for predicting no change", "least_change_taken_as_resolved": "17%"}}}, "atoms_in_the_cell": {"Al": 31, "La": 9, "O": 60}, "density_g_per_cm3": 4.01, "mean_coordination": 4.825, "mean_bond_length_angstrom": 2.01, "formation_energy_ev_per_atom": -3.369, "failures": ["It gave no elastic constants. They came out unstable, which this method's noise can cause."], "structure_from_the_learned_potential": {"cubic_cell_side_angstrom": 10.81, "positions_angstrom": {"Al": [[7.218, 7.678, 5.037], [1.055, 4.743, 10.315], [3.393, 10.288, 8.76], [6.962, 3.739, 8.626], [2.401, 8.907, 3.091], [7.789, 0.747, 8.572], [8.924, 5.424, 10.48], [0.118, 6.851, 7.823], [7.69, 4.457, 2.384], [1.276, 6.409, 2.05], [6.078, 9.472, 10.007], [2.856, 4.891, 5.216], [5.556, 8.402, 7.645], [2.724, 7.948, 6.19], [2.704, 0.265, 5.233], [3.625, 10.493, 0.928], [9.56, 4.094, 7.618], [8.485, 1.383, 2.89], [10.718, 8.994, 1.213], [8.804, 1.79, 5.85], [0.361, 0.374, 3.586], [9.024, 8.754, 9.617], [7.046, 4.517, 5.542], [7.621, 9.154, 2.089], [10.047, 8.459, 3.909], [0.813, 2.5, 6.184], [4.584, 5.589, 7.605], [4.704, 4.73, 10.658], [6.73, 6.921, 10.808], [2.875, 2.132, 10.341], [5.185, 3.268, 3.627]], "La": [[4.843, 6.52, 3.109], [10.379, 5.489, 4.684], [5.775, 10.682, 4.061], [2.832, 7.247, 10.267], [10.142, 1.951, 0.122], [4.518, 2.32, 7.074], [0.17, 10.022, 6.96], [6.192, 1.971, 0.686], [2.154, 3.053, 2.408]], "O": [[8.951, 7.584, 4.928], [1.004, 6.01, 9.091], [1.954, 1.075, 3.853], [2.6, 9.293, 4.872], [6.231, 4.029, 10.168], [10.274, 4.496, 0.199], [3.987, 3.212, 0.396], [5.945, 4.366, 2.505], [2.205, 5.347, 0.711], [0.803, 4.852, 2.801], [0.519, 7.357, 3.495], [3.865, 9.774, 2.508], [10.788, 2.911, 7.663], [3.68, 4.212, 3.778], [5.123, 6.287, 0.639], [8.216, 1.53, 10.084], [4.188, 7.317, 7.246], [1.847, 1.114, 6.523], [2.55, 1.078, 0.89], [6.201, 4.783, 7.407], [8.867, 0.656, 7.209], [2.813, 7.377, 2.269], [10.408, 1.782, 5.11], [5.925, 7.726, 9.305], [2.499, 9.424, 7.524], [1.392, 3.935, 5.342], [6.826, 8.577, 0.665], [8.452, 7.071, 9.983], [2.994, 9.557, 10.346], [10.49, 9.961, 4.683], [3.394, 1.243, 8.948], [3.638, 4.453, 6.686], [8.575, 4.327, 9.059], [8.355, 3.475, 6.433], [7.833, 1.244, 4.502], [6.694, 8.427, 3.447], [5.039, 1.751, 2.82], [6.472, 8.73, 6.211], [8.257, 4.643, 4.034], [6.373, 6.133, 5.063], [9.924, 5.665, 7.046], [1.048, 7.513, 6.51], [9.3, 8.761, 2.323], [4.346, 0.627, 5.604], [9.979, 9.816, 10.677], [1.402, 3.022, 10.205], [7.466, 0.1, 2.17], [0.624, 7.48, 0.745], [5.889, 3.226, 5.192], [0.998, 9.806, 2.393], [7.811, 5.639, 1.049], [6.574, 2.028, 8.194], [8.165, 2.812, 1.874], [3.951, 5.335, 9.211], [10.176, 1.209, 2.415], [5.093, 9.913, 8.45], [5.252, 10.716, 0.196], [3.119, 6.601, 4.963], [7.641, 9.86, 9.166], [10.107, 8.354, 8.307]]}}, "structure_relaxed_by_dft": {"cubic_cell_side_angstrom": 10.805, "positions_angstrom": {"Al": [[7.232, 7.679, 5.036], [1.051, 4.737, 10.296], [3.382, 10.276, 8.774], [6.964, 3.731, 8.626], [2.342, 8.844, 3.127], [7.778, 0.74, 8.565], [8.917, 5.428, 10.481], [0.101, 6.837, 7.805], [7.691, 4.459, 2.393], [1.293, 6.408, 2.022], [6.064, 9.467, 10.018], [2.859, 4.897, 5.215], [5.557, 8.402, 7.646], [2.715, 7.938, 6.204], [2.703, 0.272, 5.214], [3.608, 10.471, 0.981], [9.554, 4.088, 7.62], [8.482, 1.385, 2.891], [10.729, 9.008, 1.182], [8.807, 1.781, 5.848], [0.373, 0.392, 3.563], [9.011, 8.749, 9.595], [7.053, 4.511, 5.552], [7.628, 9.148, 2.081], [10.062, 8.473, 3.879], [0.817, 2.503, 6.186], [4.593, 5.584, 7.597], [4.697, 4.731, 10.654], [6.724, 6.916, 10.801], [2.869, 2.121, 10.35], [5.184, 3.271, 3.634]], "La": [[4.848, 6.527, 3.099], [10.386, 5.514, 4.675], [5.763, 10.675, 4.036], [2.833, 7.249, 10.239], [10.117, 1.968, 0.117], [4.51, 2.312, 7.074], [0.179, 9.983, 6.928], [6.178, 1.972, 0.692], [2.16, 3.062, 2.405]], "O": [[8.969, 7.594, 4.899], [1.0, 5.999, 9.067], [1.959, 1.098, 3.848], [2.563, 9.294, 4.904], [6.223, 4.024, 10.163], [10.273, 4.511, 0.206], [3.98, 3.213, 0.394], [5.945, 4.369, 2.511], [2.205, 5.34, 0.696], [0.802, 4.876, 2.798], [0.594, 7.417, 3.486], [3.832, 9.747, 2.567], [10.8, 2.923, 7.671], [3.678, 4.21, 3.781], [5.121, 6.28, 0.638], [8.195, 1.527, 10.077], [4.189, 7.312, 7.241], [1.849, 1.104, 6.517], [2.558, 1.08, 0.914], [6.208, 4.785, 7.41], [8.885, 0.653, 7.22], [2.832, 7.361, 2.241], [10.407, 1.801, 5.105], [5.912, 7.721, 9.305], [2.481, 9.369, 7.57], [1.39, 3.946, 5.345], [6.818, 8.567, 0.669], [8.446, 7.072, 9.979], [2.987, 9.556, 10.37], [10.483, 9.98, 4.651], [3.373, 1.236, 8.952], [3.649, 4.447, 6.679], [8.574, 4.328, 9.063], [8.347, 3.455, 6.448], [7.832, 1.233, 4.503], [6.703, 8.422, 3.445], [5.025, 1.757, 2.818], [6.478, 8.728, 6.213], [8.273, 4.631, 4.042], [6.395, 6.131, 5.068], [9.897, 5.657, 7.028], [1.034, 7.481, 6.487], [9.312, 8.752, 2.292], [4.345, 0.623, 5.597], [9.985, 9.82, 10.636], [1.396, 3.013, 10.224], [7.478, 0.098, 2.164], [0.626, 7.481, 0.73], [5.889, 3.225, 5.197], [1.003, 9.818, 2.374], [7.807, 5.645, 1.059], [6.562, 2.021, 8.188], [8.15, 2.812, 1.879], [3.954, 5.327, 9.199], [10.174, 1.225, 2.403], [5.081, 9.91, 8.458], [5.239, 10.695, 0.233], [3.116, 6.61, 4.956], [7.625, 9.854, 9.17], [10.088, 8.341, 8.28]]}}, "run_times": ["melt and quench on the learned potential PET-MAD-S 1.6, 6 runs (100 atoms): 6,902 to 7,239 s each on 4 vCPUs (AMD EPYC).", "r²SCAN+rVV10 relaxation in VASP, 6 runs (100 atoms): 236 to 939 s each on 16 vCPUs (AMD EPYC, Intel Xeon).", "r²SCAN response to a field in VASP, 4 runs (100 atoms): 1,166 to 2,790 s each on 16 vCPUs (AMD EPYC, Intel Xeon).", "r²SCAN+rVV10 force constants in VASP, 4 runs (100 atoms): 742 to 1,146 s each on 16 vCPUs (AMD EPYC, Intel Xeon).", "r²SCAN+rVV10 elastic constants in VASP, 5 runs (100 atoms): 1,005 to 1,650 s each on 16 vCPUs (AMD EPYC, Intel Xeon).", "HSE06 levels in VASP, 4 runs (100 atoms): 124 to 344 s each on 16 vCPUs (AMD EPYC, Intel Xeon).", "r²SCAN optical spectrum in VASP, 4 runs (100 atoms): 496 to 924 s each on 16 vCPUs (AMD EPYC).", "r²SCAN+rVV10 elastic constants in VASP, with no result: 928 s on 16 vCPUs (Intel Xeon)."]}